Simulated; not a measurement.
{"formula": "SrCa2Pt7B2", "space_group": "R-3m", "property": "orbital make-up of the electronic states", "method": {"name": "r²SCAN, with Löwdin's projections of the states", "program": "our DFT code", "known_error": "In our tests on 61 crystals, our DFT code and VASP agreed within 0.05 eV on a centre and 1 point on a share nine times in ten, but another choice of orbitals often changes a share by 10 to 60% of itself, and typically moves a centre by 0.1 eV, or by 0.3 for an early metal's d and 0.7 for a metal's p."}, "notes": ["Our DFT code projects the states on free atoms' orbitals, made orthogonal by Löwdin's method, and our own script averages over energy, so counts and shares are approximate.", "A shell's centre is the mean energy of the middle 80% of its filled states, over all its element's atoms, and its marks are the means around their 10% and 90% points. Its count includes its share of the bonds, so a formally empty shell has one too.", "Energies are from the Fermi level, and states are counted down to −12 eV, or −17 for B 2p. A shell may have gaps between its marks, so its centre is a mean and needn't be a level. Weight in a distant band can pull a mark far out, and the centre too.", "Densities of states are of both spins, and are converged to about 5%, except beside narrow peaks and in dips. Those at the Fermi level are averaged over about 0.1 eV, so beside a steep edge they take in its tail.", "The rest of the states lies in shells that aren't named, such as most elements' outer s, or in no orbital, as between the atoms. Most metals' empty p shells aren't projected on, so their neighbours' counts and shares take in part of that weight.", "The empty d shells of Sr and Ca are projected on for the shares, and not for the counts.", "The d shells of Sr and Ca are wide enough to take in part of the neighbours' states, so their weight at the Fermi level can be too high.", "These states are calculated without spin–orbit coupling, which would split Pt 5d."], "values": {"filled_shells": {"Pt 5d": {"electrons_per_atom": 9.0, "centre_eV": -3.6, "lower_mark_eV": -6.1, "upper_mark_eV": -1.5}, "B 2p": {"electrons_per_atom": 2.6, "centre_eV": -5.22, "lower_mark_eV": -7.6, "upper_mark_eV": -1.0}}, "states_at_the_fermi_level_per_eV_per_atom": 0.2, "mean_states_per_eV_per_atom_in_ranges_from_the_fermi_level": {"−1.5 to 0 eV": 0.48, "−0.3 to 0 eV": 0.24, "0 to 0.3 eV": 0.22, "0 to 1.5 eV": 0.32}, "shares_at_the_fermi_level_percent": {"Pt 5d": 37, "B 2p": 16, "Ca 3d": 13, "Sr 4d": 4, "the rest": 29}, "states_at_the_fermi_level_per_eV_per_atom_of_its_element": {"Sr 4d": 0.099, "Ca 3d": 0.15, "Pt 5d": 0.13, "B 2p": 0.19}}, "structure": {"cell": {"a": 5.539, "c": 22.75}, "sites": [["Sr", "3a", 0, 0, 0], ["Ca", "6c", 0, 0, 0.1455], ["Pt", "3b", 0, 0, 0.5], ["Pt", "18h", 0.1655, 0.8345, 0.3996], ["B", "6c", 0, 0, 0.3312]], "relaxed_in": "r²SCAN", "starting_structure": "a calculated one from the Open Quantum Materials Database"}, "ground_state": {"method": "r²SCAN", "program": "our DFT code", "energy_above_hull_meV_per_atom": 17, "magnetic_order": "none"}, "notes_on_the_results": {"notes": ["Within 1.5 eV of the Fermi level the density of states, per eV and atom and averaged over about 0.1 eV, is highest (0.70) at −1.20 eV. Within 1.5 eV of the Fermi level it is lowest (0.18) at −0.05 eV."]}, "run_times": {"this_property": ["Our DFT code, r²SCAN single point with density of states, 2 runs (12 atoms, 8×8×8 k-mesh, 14×14×14 k-mesh for the density of states): 34 to 36 s each on 16 vCPUs (AMD EPYC).", "Of these, the runs added for the analysis of the shells (methods run: r²SCAN) used 9.6 vCPU-minutes.", "Of these, the runs added for the analysis of the Fermi level (methods run: r²SCAN) used 9.1 vCPU-minutes.", "A calculation may also rest on runs that weren't added for it."]}}